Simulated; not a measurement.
{"material": "amorphous Hf₅₂Ti₄₈ oxide", "nominal_atomic_percent": {"Hf": 17.33, "O": 66.67, "Ti": 16.0}, "how_its_cells_were_made": "The learned potential PET-MAD-S 1.6 cooled 6 melts of about 100 atoms (starting temperature 3800 to 4100 K) at 85 to 91 K/ps, with its pressure corrected to DFT's, to 45% of their starting temperature, and then to 300 K in a few ps. VASP, in r²SCAN+rVV10 without spin, then relaxed each glass's atoms and volume at 0 K. Springs kept the hot anions from pairing. So fast a quench leaves more disorder than a real glass has, and the composition may really crystallise or unmix.", "cell": "Number 4 of 6. One cell's values scatter about the glass's.", "atoms_in_the_cell": {"Hf": 17, "O": 66, "Ti": 16}, "structure": {"method": "A learned potential's quench, last relaxed in r²SCAN+rVV10 by our DFT code.", "cubic_cell_side_angstrom": 10.434, "positions_angstrom": {"Hf": [[4.38, 1.83, 5.46], [2.68, 8.1, 5.15], [6.65, 4.97, 1.72], [8.21, 2.45, 0.21], [8.22, 7.69, 4.01], [0.01, 3.09, 7.61], [2.73, 1.45, 8.45], [0.65, 9.78, 7.01], [7.89, 0.7, 6.04], [6.67, 0.24, 2.63], [3.22, 0.57, 2.61], [5.75, 7.92, 10.21], [1.53, 2.87, 4.12], [7.42, 3.92, 6.25], [0.65, 0.82, 0.26], [8.02, 8.26, 7.59], [0.85, 8.09, 1.46]], "O": [[9.11, 10.02, 7.36], [7.26, 6.36, 2.93], [6.06, 5.09, 5.4], [3.45, 3.23, 7.59], [6.47, 4.66, 7.99], [4.5, 2.22, 1.43], [1.26, 7.12, 9.93], [6.57, 6.09, 10.42], [3.51, 9.21, 3.6], [2.62, 1.21, 4.46], [1.8, 7.48, 3.24], [8.67, 4.77, 0.68], [8.82, 9.66, 4.84], [4.43, 9.46, 9.3], [10.1, 9.26, 0.3], [1.08, 2.4, 9.24], [3.42, 3.56, 5.05], [1.05, 9.45, 5.01], [7.58, 1.35, 4.16], [8.71, 0.39, 2.12], [5.88, 7.64, 7.93], [2.2, 2.4, 2.22], [10.29, 1.59, 4.08], [1.14, 10.35, 2.2], [0.93, 3.87, 5.85], [3.86, 4.37, 10.05], [1.4, 5.09, 7.97], [6.48, 3.58, 10.22], [8.26, 3.91, 4.47], [0.15, 6.21, 1.87], [1.66, 4.61, 0.51], [5.05, 1.08, 3.76], [10.08, 7.72, 7.03], [4.42, 6.84, 4.33], [7.38, 7.36, 5.85], [4.54, 8.49, 5.96], [1.44, 10.13, 8.93], [1.12, 1.35, 6.96], [1.78, 6.22, 5.49], [9.8, 6.38, 4.67], [9.18, 0.9, 9.81], [6.48, 8.96, 3.73], [10.34, 4.02, 3.11], [4.77, 4.62, 2.21], [9.74, 8.48, 2.85], [3.69, 6.95, 9.41], [4.8, 7.35, 1.47], [3.88, 0.49, 6.93], [7.48, 3.05, 2.1], [8.86, 2.29, 6.67], [6.25, 2.23, 6.26], [2.27, 4.7, 3.12], [6.79, 0.9, 0.49], [7.37, 9.05, 9.35], [4.88, 1.83, 9.0], [6.59, 9.96, 6.95], [10.09, 2.51, 1.11], [2.28, 8.49, 7.23], [8.92, 3.52, 9.02], [7.08, 8.85, 1.29], [2.54, 8.9, 0.69], [4.85, 10.08, 1.62], [3.99, 5.84, 6.92], [2.85, 0.99, 0.06], [9.18, 4.88, 6.96], [8.53, 6.7, 8.81]], "Ti": [[4.97, 9.36, 7.43], [0.01, 6.09, 6.4], [10.2, 10.13, 3.65], [8.75, 2.63, 3.41], [4.91, 8.08, 3.08], [5.46, 6.62, 6.05], [2.33, 5.66, 9.51], [4.84, 0.95, 0.23], [7.88, 5.17, 9.27], [10.39, 4.4, 1.31], [8.32, 9.8, 0.32], [0.97, 5.91, 3.58], [2.58, 8.5, 9.4], [5.13, 3.67, 8.96], [2.78, 4.61, 6.46], [3.31, 3.85, 1.56]]}}, "density": {"method": "The volume that VASP's r²SCAN+rVV10 gave after the learned potential's quench.", "known_error": "It was 4% from the measured density (root mean square) in 45 oxide glasses and dense films.", "g_per_cm3": 7.1}, "thermal_conductivity": {"method": "Calculated by the harmonic theory of Allen and Feldman, in r²SCAN+rVV10 without spin, by our plane-wave PAW DFT code. That relaxed the cell's atoms again at its volume, to 0.003 eV/Å, and found its force constants by perturbation theory, at 500 eV and Γ. They were interpolated to 4×4×4 wavevectors, with the long-ranged forces of the Born charges. A mode's diffusivity sums its couplings to the others by the heat flux, and we gave that sum's delta function a Gaussian's standard deviation of 1.2 meV, which is four spacings of the lower half of the modes. The modes have Bose–Einstein statistics, and the structure is frozen at every temperature. Anharmonicity, the long free paths of sound waves, any electrons' heat and a film's interfaces are left out.", "known_error": "It usually reads low, and it failed its check on films. For about 55 bulk oxide glasses at room temperature, it gave a median 0.8 of the measured value, and 0.65 to 1.1 for eight in ten. About a quarter of those were measured as diffusivities, which we multiplied by our own heat capacities. For 19 oxide and nitride films the median was 0.8 too, but that range was 0.5 to 1.6, and it predicted the changes between one laboratory's films no better than assuming none. In–Zn and In–Ga–Zn oxides read 0.45 to 0.75, and no oxide of Hf or Zr could be checked. Other temperatures are nearly unchecked, and the cold values can be much lower still, as Si₃N₄'s was at 100 K.", "at_300_k_w_per_m_k": 0.924, "along_x_y_and_z_at_300_k_w_per_m_k": [0.963, 0.871, 0.938], "by_temperature_w_per_m_k": {"100 K": 0.409, "150 K": 0.594, "200 K": 0.738, "250 K": 0.846, "300 K": 0.924, "400 K": 1.02, "500 K": 1.08, "600 K": 1.11}}, "dielectric_response": {"method": "Perturbation theory in r²SCAN+rVV10 by our DFT code, on a shifted 2×2×2 mesh, with the ions' part from the harmonic modes at Γ. One soft mode can dominate that part in a cell.", "known_error": "These weren't themselves checked against measurements. In 356 oxide cells both constants were a median 2% above those of a method in VASP, whose static constant erred by about 25% against measured oxides. That one was 1.6 to 1.8 times too high for five of nine films with much La or Zr, and only 0.4 to 0.6 of the four highest measured constants, those of Nb₂O₅, SrTa₂O₆, LaLuO₃ and a bismuth borate.", "electronic_dielectric_constant": 5.03, "static_dielectric_constant": 31.4, "mean_born_charges_e": {"Hf": 5.27, "O": -2.57, "Ti": 4.99}}, "run_times": ["r²SCAN+rVV10 relaxation, perturbation theory with a field and Allen–Feldman sums in our DFT code (99 atoms): 614 s on 16 vCPUs (AMD EPYC)."]}